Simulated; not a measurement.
{"formula": "LaVO4", "space_group": "P2_1/c", "property": "point defect", "of": {"defect": "interstitial O"}, "method": {"name": "HSE06 supercell at one k-point, with the atoms held where r²SCAN left them after a search in PBEsol, and corrected for its size", "program": "VASP 6.6.1, with our DFT code for the band gap and the permittivities, and pydefect 0.10.1 for the correction", "known_error": "This sort of defect wasn't checked systematically, but donors' levels deeper than 0.1 eV were 0.3 eV from measured ones on average, and anion vacancies' 0.5 eV."}, "notes": ["Charges from +2 to −2 were calculated, in a supercell of 72 atoms whose images lie 9.9 Å apart. There, at one mean-value k-point, away from Γ, VASP relaxed 16 defect structures with PBEsol, and then, with r²SCAN, the best at each charge that the defect held. A relaxation stops, often at its first step in the second functional, once it is predicted to gain under 4 meV more in the first or 8 meV in the second, and that gain is counted. One that runs out of steps may have up to 50 meV left. The size correction (after Kumagai and Oba) uses a static permittivity of 13.4 to 18.7 by axis.", "VASP then ran HSE06 on six of the defect's structures and on the perfect cell, with the atoms held. Those are the states that were stable in r²SCAN or might become so, and the hybrid hasn't tested any other charge. The valence-band top is the perfect cell's highest level, moved by r²SCAN's step from its k-point to the true top, and the gap of 5.2 eV is HSE06's by our DFT code.", "Only its likeliest places were calculated, so a lower one may have been missed. Only the nearest neighbours are listed, so longer bonds may be left out.", "In such a compound of V, HSE06's gap may be too wide as well as too narrow, and the levels' depths err with it.", "The remaining notes are on the crystal's structure and ground state.", "A real form can lie above another if it is made at high pressure or temperature. DFT can also misrank two forms, as r²SCAN puts rutile above anatase, and hcp Co above bcc.", "In our tests on thirteen oxides of pentavalent V, the gap in r²SCAN was from 13% narrower than the measured one to 30% wider, and more often wider."], "caution": "Some of these results are doubtful; see the notes after them.", "structure": {"cell": {"a": 6.724, "b": 7.29, "c": 8.4, "beta": 125.73}, "sites": [["La", "4e", 0.1756, 0.1564, 0.2781], ["V", "4e", 0.3138, 0.6649, 0.1988], ["O", "4e", 0.1116, 0.6562, 0.6141], ["O", "4e", 0.1814, 0.0016, 0.7541], ["O", "4e", 0.3424, 0.6054, 0.0181], ["O", "4e", 0.391, 0.2202, 0.1183]], "relaxed_in": "r²SCAN", "starting_structure": "a measured one from the Crystallography Open Database"}, "values": {"host_band_gap_eV": 5.15, "stable_charges": [2, 0, -2], "further_charges_may_be_stable": true, "transition_levels": [{"charges": "+2/0", "above_valence_band_eV": 1.0, "below_conduction_band_eV": 4.15}, {"charges": "0/-2", "above_valence_band_eV": 3.22, "below_conduction_band_eV": 1.93}]}, "ground_state": {"method": "r²SCAN", "program": "our DFT code", "energy_above_hull_meV_per_atom": 10, "magnetic_order": "none"}, "notes_on_the_results": {"notes": ["As the Fermi level rises through the gap, the defect's charge goes from +2 to 0, then −2. (+2/0) lies 1.00 eV above the valence-band top and 4.15 eV below the conduction-band bottom. It takes more than one electron at once, but there the charge +1 lies 0.08 eV higher, so near that a negative U isn't shown. (0/−2) lies 3.22 eV above the valence-band top and 1.93 eV below the conduction-band bottom. It takes more than one electron at once (negative U), and there the charge −1 lies 0.24 eV higher.", "Counting from the valence-band top, the study from r²SCAN's energies, in the same gap, has (+2/+1) at 0.79 eV; (+1/0) at 0.92 eV; (0/−2) at 2.99 eV.", "At a charge of −2, it has 2 V at 2.02 to 2.22 Å, 2 O at 2.33 to 2.41 Å and 2 La at 2.41 to 2.48 Å, and one O atom has moved 1.0 Å away from it. At a charge of 0, it has 1 O at 1.49 Å. At a charge of +2, it has 2 O at 1.47 Å.", "At a charge of +1, HSE06 leaves a force of 2.1 eV/Å, net of any in the perfect cell, on an atom of a localised state that misses being stable by 0.08 eV, so that state might gain up to some tenths of an eV by relaxing.", "The remaining notes are on the crystal's structure and ground state.", "The crystal lies 10 meV per atom above another structure of this formula, one from the Materials Project in space group I4_1/amd."]}, "run_times": {"this_property": ["Our DFT code, r²SCAN single point (24 atoms, 36 k-points): 26 s on 4 vCPUs (Intel Xeon).", "Our DFT code, HSE06 single point with band energies (24 atoms, 20 k-points, bands at 3 k-points): 2.5 min on 16 vCPUs (AMD EPYC).", "Our DFT code, r²SCAN single point with band energies (24 atoms, 60 k-points, bands at 4 k-points): 11 s on 16 vCPUs (AMD EPYC).", "Our DFT code, r²SCAN DFPT Γ-point phonons, permittivity and Born charges with their ground state (24 atoms, 36 k-points, further k-points of its own for the field's response): 1.7 min on 16 vCPUs (AMD EPYC).", "pydefect, finite-size charge corrections, 27 runs: 2 to 4 s each on 4 vCPUs, summing to 64 s.", "Its runs, timed or not, include those on the perfect crystal, and the semilocal search for the defect's structures."]}}